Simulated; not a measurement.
{"formula": "BaAu2SbAs", "space_group": "P2_1/m", "property": "Bader charges", "method": {"name": "r²SCAN+rVV10, with Bader's analysis of the density", "program": "our DFT code", "known_error": "In our tests on over 100 crystals, our DFT code's and VASP's mean charges of an element differed by 0.01 e in the median, and by about 0.3 e at most, in perchlorates, where our DFT code's match a calculation with all the electrons."}, "notes": ["Sites are numbered by element in the order of the structure's list, and are given only where an element's atoms differ by 0.05 e or more.", "A Bader charge is not an oxidation state: in a salt it's usually smaller, and in an alloy it also counts how the atoms share the space.", "Our own script averages the atoms' charges, and gives any maximum of the density on a bond between two like atoms of a non-metal or metalloid to those atoms.", "Electrons between the atoms, as in an electride, count as an atom's unless the density has a maximum there.", "The values leave out spin–orbit coupling."], "values": {"mean_charges_e": {"Ba": 1.34, "Au": -0.6, "Sb": 0.06, "As": -0.21}, "charges_of_unlike_sites_e": {"Au1": -0.57, "Au2": -0.62}, "mean_basin_volumes_Å3": {"Ba": 25.8, "Au": 24.4, "Sb": 26.3, "As": 21.5}}, "structure": {"cell": {"a": 4.886, "b": 4.757, "c": 10.537, "beta": 91.39}, "sites": [["Ba", "2e", 0.2377, 0.25, 0.2618], ["Au", "2e", 0.2527, 0.25, 0.6066], ["Au", "2e", 0.8121, 0.25, 0.0018], ["Sb", "2e", 0.3048, 0.25, 0.869], ["As", "2e", 0.7495, 0.25, 0.5012]], "relaxed_in": "r²SCAN+rVV10", "starting_structure": "a calculated one from the Open Quantum Materials Database"}, "ground_state": {"method": "r²SCAN+rVV10", "program": "our DFT code", "energy_above_hull_meV_per_atom": 0, "magnetic_order": "none"}, "run_times": {"this_property": ["Our DFT code, r²SCAN+rVV10 single point with Bader charges (10 atoms, 360 k-points): 21 s on 16 vCPUs (AMD EPYC)."]}}